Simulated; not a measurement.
{"formula": "InGa3Sb4", "space_group": "P-43m", "property": "relaxed structure and formation energy", "method": {"name": "r²SCAN+rVV10", "program": "dft", "known_error": "On compounds with a large volume per atom in our tests, it missed measured formation enthalpies by 0.06 eV per atom and volumes by 1.7% on average. Its competing phases and elements may have used one too. Put on one zero, their energies agreed within 0.13 meV per atom in nine of ten, but about one magnetic run in fifty ended in another state."}, "notes": ["A learned potential took the relaxation's first steps, and DFT finished it. No distortion of lower symmetry was looked for, except any that an order of spins or orbitals brings, so the crystal may be unstable against one.", "The values with spin–orbit coupling rest on a further run, with no atom moved. All the others leave it out.", "The hull is built from a list of measured and predicted phases of these elements, in the same method. Most of those were relaxed by a learned potential and then loosely by DFT, which in a few left the potential's cell as it was.", "The formation energy is relative to fcc In, α-Ga and rhombohedral Sb.", "Our list of phases has no other structure of this formula, so none was compared.", "With spin–orbit coupling a gap in r²SCAN+rVV10 is usually too narrow, so it needn't be nearer the real one than the gap without."], "caution": "Some of these results are doubtful; see the notes after them.", "values": {"formation_energy_eV_per_atom": -0.191, "energy_above_hull_meV_per_atom": 14, "cohesive_energy_eV_per_atom": 3.06, "band_gap_eV": 0.19, "gap_is_direct": true, "least_direct_gap_eV": 0.19, "density_g_per_cm3": 5.62, "volume_Å3_per_atom": 29.95, "magnetic_order": "none", "formation_energy_with_spin_orbit_eV_per_atom": -0.191, "band_gap_with_spin_orbit_eV": 0.0, "dimensions_of_bonding": 3, "is_polar": false, "nearest_neighbours_Å": {"Ga–Sb": 2.66, "In–Sb": 2.78}, "neighbours": {"In": "4 Sb at 2.78 Å [tetrahedron]", "Ga": "4 Sb at 2.66 Å [tetrahedron]", "Sb": "3 Ga at 2.66 Å and 1 In at 2.78 Å"}, "lowest_mixture_of_other_formulas": [{"formula": "GaSb", "space_group": "F-43m", "share_of_atoms": 0.75, "formation_energy_eV_per_atom": -0.206, "structure_is_from": "the Materials Project"}, {"formula": "InSb", "space_group": "F-43m", "share_of_atoms": 0.25, "formation_energy_eV_per_atom": -0.201, "structure_is_from": "the Materials Project"}], "energy_above_that_mixture_meV_per_atom": 14}, "measured": ["Measured on Ga0.75In0.25Sb (alloy, F-43m): band gap 0.5 eV (polycrystal, 300 K, electrical and optical)."], "structure": {"cell": {"a": 6.211}, "sites": [["In", "1a", 0, 0, 0], ["Ga", "3c", 0, 0.5, 0.5], ["Sb", "4e", 0.2583, 0.2583, 0.2583]], "relaxed_in": "r²SCAN+rVV10", "before_relaxation": {"source": "an ordered model of a disordered alloy, made by putting other elements into a structure from the Materials Project or the Crystallography Open Database and relaxing it with the learned potential PET-OMat", "space_group": "P-43m", "cell": {"a": 6.328}, "sites": [["In", "1a", 0, 0, 0], ["Ga", "3c", 0, 0.5, 0.5], ["Sb", "4e", 0.258, 0.258, 0.258]]}}, "notes_on_the_results": {"notes": ["With a gap as narrow as this crystal's, r²SCAN+rVV10 can put the wrong valley lowest, as it does in Ge.", "No moments survive from a start with parallel spins.", "The band gap is direct, at Γ.", "With spin–orbit coupling it has no gap, as the valence and conduction bands touch.", "In r²SCAN+rVV10, a gap as narrow as this crystal's is often half the real one, or less."]}, "run_times": {"relaxation_and_ground_state": ["The learned potential PET-MAD, first guess at the structure, which DFT may not use (8 atoms): 9 s on 4 vCPUs (AMD EPYC).", "r²SCAN+rVV10 single point, 5 runs (8 atoms): from 5 s (54 k-points, light settings) to 12 s (54 k-points, spin-polarised) on 4 vCPUs (AMD EPYC), summing to 41 s.", "r²SCAN+rVV10 relaxation (8 atoms, 5×5×5 k-mesh, 5 steps): 8 s on 4 vCPUs (AMD EPYC).", "r²SCAN+rVV10 single point with band energies, 3 runs (8 atoms, 5×5×5 k-mesh): from 6 s (bands at 2 k-points) to 12 s (bands at 36 k-points) on 4 vCPUs (AMD EPYC), summing to 27 s.", "r²SCAN+rVV10+SOC single point with band energies (8 atoms, 54 k-points, bands at 8 k-points): 8 s on 16 vCPUs (AMD EPYC).", "Together these used 7.8 vCPU-minutes."]}}